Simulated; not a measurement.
{"fragment": "O2", "formula": "O2", "face": "Ru(0001)", "about": "Part of a network of reactions for the thermal atomic layer deposition of Ru on itself. The slab was cut from the crystal at rev-vdW-DF2's lattice (a = 2.711, c = 4.276 Å), and is 6.4 Å thick, with its lowest 50% of atoms held. In rev-vdW-DF2's tests of this slab with Cl, CO and an adatom, a finer k-mesh than the energies' moved an energy of adsorption by up to 0.01 eV (0.5%), a wider cell (where the site was the same) by 0.01 eV (0.6%), and more held layers by 0.07 eV (3.3%), where the percentages are of those energies' mean size.", "method": "Plane-wave PAW DFT. rev-vdW-DF2 made the structures and vibrations, from starts that learned potentials proposed, and r²SCAN+rVV10, optB88-vdW and RPBE are single points on those structures. optB88-vdW is close kin to rev-vdW-DF2, so their agreement shows little, and RPBE has no dispersion, so it binds large fragments too weakly. A star marks what is adsorbed. Each fragment is alone in its cell on a clean face, where a film that grows is crowded and rough. Energies are electronic, with no zero-point energy unless they say so. The slab is Ru64, with its lowest 32 atoms held, in a cell of 1.02 nm² by 22.5 Å, with a dipole correction. Its k-mesh is 2×2 shifted for structures and 3×3 shifted for energies, which are extrapolated from a Gaussian smearing of 0.2 eV. Each energy had a search for lower electronic states. rev-vdW-DF2's also tested for a magnet, and the other methods have spin only where it found one. Free molecules and solids were relaxed in rev-vdW-DF2 too, in cells and meshes of their own, and each method has one cutoff for them and the slab. Atoms count as bonded within 1.22 times the sum of their covalent radii plus 0.1 Å, and hollows of different stacking aren't told apart. Wavenumbers are with the slab held still, so by the reduced mass the stretch of a bond to one of its atoms is too low, by up to about half where that atom is much the lighter.", "search": "The learned potential PET-MAD relaxed 40 starts, which were made by bringing the free molecule down onto the face, and as that could put its centre on the slab, 24 more that were docked. It then tried 16 changes to the lowest. Another learned potential relaxed 48 more starts. DFT relaxed 4 of the proposed structures.", "known_errors": ["Against 9 binding energies of H, O and small molecules on Ru, Rh and Ir, derived from measurements, the mean absolute error was 0.33 eV (29% of the mean size) in rev-vdW-DF2, 0.49 (43%) in r²SCAN+rVV10, 0.33 (29%) in optB88-vdW and 0.29 (25%) in RPBE. In rev-vdW-DF2, all of them were too strong. RPBE's error is mostly that of NH₃ and two alkanes, which it binds too weakly or not at all. In rev-vdW-DF2, 7 differences between them of over 0.2 eV (0.61 on average) were 25% off, and 100% had the right sign. So rev-vdW-DF2 missed our pass mark (0.2 eV and 25%, with differences under 50% off and 85% right in sign). Trends between faces are barely tested. No measured case had a halogen, a precursor or a large ligand, or was on Mo or a compound.", "A random 75 early fragments were searched again, about three times as hard and from another seed. In rev-vdW-DF2 that found a state over 0.1 eV lower (3% of a mean formation energy) in 6 of them, by at most 0.8 eV. The larger ones among them had had about 50 to 65 starts on PET-MAD, where later ones have 112."], "first_starts_that_became_something_else_on_PET-MAD": {"2 O*": 13}, "adsorption_energy_eV": {"reaction": "O2(g) → O2*", "unpaired_electrons_in_the_gas": 2, "rev-vdW-DF2": -1.0, "r²SCAN+rVV10": -0.82, "optB88-vdW": -1.02, "RPBE": -0.36, "range": "0.66 eV, 82% of their mean size (0.20 eV without RPBE)", "signs": "agree"}, "formation_energy_eV": {"reaction": "2 H2O(g) → O2* + 2 H2(g)", "rev-vdW-DF2": 3.85, "r²SCAN+rVV10": 4.15, "optB88-vdW": 3.75, "RPBE": 4.36, "range": "0.61 eV, 15% of their mean size (0.40 eV without RPBE)", "signs": "agree"}, "desorption": {"about": "Whole, by detailed balance with an ideal gas, assuming that every collision sticks with no barrier, on 15 sites a nm². It may react sooner. The adsorbate's atoms vibrate harmonically on a rigid slab, with imaginary modes and those under 50 cm⁻¹ raised to that, which understates the entropy of what is loosely bound.", "°C": [200, 300, 400], "rev-vdW-DF2_zero_point_change_on_adsorbing_eV": 0.03, "free_energy_of_adsorption_at_10_Pa_eV": {"rev-vdW-DF2": [0.16, 0.39, 0.62], "r²SCAN+rVV10": [0.34, 0.57, 0.8], "optB88-vdW": [0.13, 0.36, 0.59], "RPBE": [0.79, 1.03, 1.26]}, "log10_rate_constant_per_s": {"rev-vdW-DF2": [5.8, 7.5, 8.7], "r²SCAN+rVV10": [7.7, 9.1, 10.1], "optB88-vdW": [5.5, 7.3, 8.5], "RPBE": [12.6, 13.2, 13.5], "range": [7.1, 5.9, 5.0], "range_without_RPBE": [2.2, 1.8, 1.6]}}, "in_rev-vdW-DF2": {"bonded": "O to 3 Ru", "bonds_to_the_slab_Å": {"O1–Ru(s)": [2.14, 2.14, 2.14]}, "own_bonds_Å": {"O1–O2": 1.32}, "bader_charge_e": -0.7, "bader_charges_e": {"O1": -0.47, "O2": -0.23}, "work_function_eV": {"clean": 5.3, "with_it": 5.78}, "d_band_centre_of_the_bonded_atoms_when_clean_eV": -1.46, "largest_move_of_a_slab_atom_Å": 0.04, "wavenumbers_cm-1": "83 86 276 305 313 1015", "structure_Å": "O1 0.00 0.00 1.52; O2 0.00 0.00 2.84; Ru(s) 1.35 0.77 0.04; Ru(s) 0.01 -1.56 0.04; Ru(s) -1.35 0.78 0.04"}, "doubts": ["Some of these results are doubtful; see the notes after them."], "notes_on_the_results": {"doubts": ["In DFT 3 of its 4 starts didn't stay whole, and the lowest of those became 2 O*, so this minimum may be a high and short-lived one, whose energy is no guide to how strongly the face binds it."]}, "run_times": ["a search for a fragment's poses with the learned potential PET-MAD (66 atoms): 117 s on 16 vCPUs (AMD EPYC).", "relaxations with a learned potential, and not DFT (66 atoms): 4 s on one shared H100.", "rev-vdW-DF2 relaxation of a slab, 5 runs (64 to 66 atoms): 29 to 353 s each on 16 vCPUs (AMD EPYC, AMD EPYC 9755).", "rev-vdW-DF2 single point on a slab, with a search for lower electronic states, 3 runs (64 to 66 atoms): 16 to 310 s each on 16 vCPUs (AMD EPYC).", "r²SCAN+rVV10 single point on a slab, with a search for lower electronic states, 2 runs (64 to 66 atoms): 130 to 133 s each on 16 vCPUs (AMD EPYC).", "optB88-vdW single point on a slab, with a search for lower electronic states, 2 runs (64 to 66 atoms): 32 to 35 s each on 16 vCPUs (AMD EPYC).", "RPBE single point on a slab, with a search for lower electronic states, 2 runs (64 to 66 atoms): 24 to 34 s each on 16 vCPUs (AMD EPYC).", "rev-vdW-DF2 force constants of an adsorbate by finite differences in the DFT code (66 atoms): 113 s on 16 vCPUs (AMD EPYC)."]}